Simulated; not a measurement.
{"formula": "Sb2Se3", "space_group": "Pnma", "property": "point defect", "of": {"defect": "O on Se's site", "site": ["Se", "4c", 0.2104, 0.25, 0.306]}, "method": {"name": "r²SCAN+rVV10 supercell at one k-point, searched from several starting structures in PBEsol, corrected for its size, and set against HSE06's band edges, with the energies of the states that are stable or nearly so from a larger supercell of 120 atoms", "program": "VASP 6.6.1, with our DFT code for the band edges and the permittivity, and pydefect 0.10.1 for the correction", "known_error": "This sort of defect wasn't checked systematically, but donors' levels deeper than 0.1 eV were 0.4 eV from measured ones on average, and anion vacancies' 0.6 eV; formation energies were 0.5 eV off for Schottky and Frenkel pairs, nearly all in halides, and a like calculation of neutral oxygen vacancies was 0.8 eV off; those tests had no larger supercell."}, "notes": ["O₂ is taken as no richer than at 1000 K and 1 bar, and all else is at 0 K.", "The remaining notes are on the crystal's structure and ground state.", "Without spin–orbit coupling, a narrow gap in r²SCAN+rVV10 of a compound of Sb, Te, Hg or Tl can be too wide as well as too narrow."], "caution": "Some of these results are doubtful; see the notes after them.", "values": {"host_band_gap_eV": 1.41, "stable_charges": [0, -2], "further_charges_may_be_stable": true, "transition_levels": [{"charges": "0/-2", "above_valence_band_eV": 1.28, "below_conduction_band_eV": 0.12}], "formation_energy_with_fermi_level_at_valence_band_top_eV": {"+2": 1.13, "0": 0.71, "-2": 3.28}, "formation_energy_with_fermi_level_in_mid_gap_eV": 0.71, "growth_for_these_energies": {"favours_the_defect": "most", "chemical_potentials_from_elements_at_0_K_eV": {"O": -2.42, "Se": -0.48}, "in_equilibrium_with": ["solid Sb₂O₃ from the Materials Project"]}}, "structure": {"cell": {"a": 12.011, "b": 3.989, "c": 11.603}, "sites": [["Sb", "4c", 0.0302, 0.25, 0.1709], ["Sb", "4c", 0.3552, 0.25, 0.9615], ["Se", "4c", 0.0531, 0.25, 0.6287], ["Se", "4c", 0.2104, 0.25, 0.306], ["Se", "4c", 0.3721, 0.25, 0.5542]], "relaxed_in": "r²SCAN+rVV10", "starting_structure": "a measured one from the Crystallography Open Database"}, "ground_state": {"method": "r²SCAN+rVV10", "program": "our DFT code", "energy_above_hull_meV_per_atom": 0, "magnetic_order": "none"}, "notes_on_the_results": {"notes": ["Charges from +2 to −2 were calculated, in a supercell of 60 atoms whose images lie 11.6 Å apart. There, at one mean-value k-point, away from Γ, VASP relaxed 70 defect structures with PBEsol, and then, with r²SCAN+rVV10, the best at each charge that the defect held. A relaxation stops, often at its first step in the second functional, once it is predicted to gain under 4 meV more in the first or 8 meV in the second, and that gain is counted. One that runs out of steps may have up to 50 meV left. The size correction (after Kumagai and Oba) uses a static permittivity of 13 to 111 by axis. Each of three sites of Se had its own search through the charges. The numbers here are for the site Se2, on which the defect costs least in r²SCAN+rVV10, to within 0.1 eV, in mid-gap.", "Aligned by the mean electrostatic potential, HSE06's valence-band top lies 0.17 eV below r²SCAN+rVV10's, and its conduction-band bottom 0.15 eV above r²SCAN+rVV10's, whose gap is 1.08 eV with the supercell's settings. These values leave out spin–orbit coupling, which narrows the ground state's gap by 0.08 eV. Unless it is said below, a deep level stays put while those edges move, so its depth changes by that edge's shift.", "With r²SCAN+rVV10, VASP also relaxed the states that are stable or nearly so in a larger supercell, of 120 atoms whose images lie 16.7 Å apart, and corrected them likewise. That changed their energies by 0.00 eV at 0 and −0.10 eV at −2. The results include those changes, while the structures and any other state's energy are the first cell's. Counting from the valence-band top, the first cell alone gave (0/−2) unsettled at 1.33 eV.", "The level (0/−2) is where those two charges cross, but the charge −1 may be stable between them, since its hole might trap itself in so polar a crystal, and no distortion that would trap it was calculated. The charge of 0 may not be stable at all, since the state at a charge of −1 may lie lower. No positive state was found to be stable in the gap (though the crossing (+2/0) lies only 0.21 eV inside the valence band).", "At a charge of 0, it has 3 Sb at 2.09 to 2.29 Å, where Se had 3 Sb at 2.67 to 2.80 Å, and lies 0.8 Å off the site. At a charge of −2, it has 2 Sb at 2.02 Å, where Se had 3 Sb at 2.67 to 2.80 Å (of which 1 Sb is now 3.69 Å away), and lies 0.8 Å off the site, and one Sb atom has moved 1.1 Å away from the defect's site.", "At a charge of +2 it or the atoms near it can rearrange, but the best such structure that was found misses being stable by 0.41 eV where it comes nearest: it has 1 Se at 1.86 Å and 2 Sb at 2.28 to 2.34 Å, where Se had 3 Sb at 2.67 to 2.80 Å (of which 1 Sb is now 4.45 Å away), and lies 1.5 Å off the site.", "The levels on the other sites are only for information, and are from r²SCAN+rVV10's energies in the first supercell, counted from HSE06's valence-band top. On Se3 it costs 0.01 eV more in mid-gap, and has (0/−2) at 1.11 eV. On Se1 it costs 0.04 eV more in mid-gap, and has (0/−2) unsettled at 1.12 eV. So a lower state on another site may have been missed.", "These further numbers aren't settled. With a calculated band mass of 0.62 free-electron masses, a hydrogen-like model would bind the hole at a charge of −1 by roughly 0.012 eV.", "The level (0/−2) lies inside r²SCAN's own conduction band, and would leave the gap if it moved with that edge to HSE06's. An electron that might trap itself beside it wasn't sought. Only the nearest neighbours are listed, so longer bonds may be left out. An element's sites are numbered in the order in which the structure lists them."]}, "run_times": {"this_property": ["Our DFT code, r²SCAN single point (20 atoms, 20 k-points): 16 s on 4 vCPUs (AMD EPYC).", "Our DFT code, r²SCAN single point (20 atoms, 84 k-points): 13 s on 16 vCPUs (AMD EPYC).", "Our DFT code, r²SCAN single point with band energies, 3 runs (20 atoms, 20 k-points): from 10 s (bands at 41 k-points) to 18 s (bands at 59 k-points) on 16 vCPUs (AMD EPYC), summing to 44 s.", "Our DFT code, r²SCAN single point with band energies (20 atoms, 32 k-points, bands at 4 k-points): 24 s on 4 vCPUs (AMD EPYC).", "Our DFT code, HSE06 single point with band energies (20 atoms, 32 k-points, bands at 4 k-points): 4.3 min on 32 vCPUs (AMD EPYC).", "Our DFT code, r²SCAN DFPT Γ-point phonons, permittivity and Born charges with their ground state (20 atoms, 40 k-points, 240-point k-mesh for the density and further k-points of its own for the field's response): 8.1 min on 16 vCPUs (AMD EPYC).", "Our DFT code, r²SCAN DFPT Γ-point phonons with their ground state (20 atoms, 162 k-points): 3.9 min on 16 vCPUs (AMD EPYC).", "pydefect, finite-size charge corrections, 72 runs: 2 to 3 s each on 4 vCPUs, summing to 3.2 min.", "Its runs, timed or not, include those on the perfect crystal, and any on an element, but not those behind its hull of competing phases."]}}